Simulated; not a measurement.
{"material": "amorphous Sc₀.₉Sr₀.₁O₁.₄₅ on Si", "family": "amorphous insulators on silicon, germanium and other cubic channels", "design": {"channel": "Si", "host": "Sc", "guest": "Sr", "share": 0.1, "nitrogen": 0}, "what": "one periodic stack of amorphous Sc₀.₉Sr₀.₁O₁.₄₅ and Si(001), with two interfaces", "formula": "Sc44Sr5O87Si88", "method": "A stack is periodic, with two abrupt interfaces on Si(001), and has no native oxide, interlayer, hydrogen or fixed charge. The insulator has just enough extra anions to take the electrons of the faces' cut bonds. The insulator was melted and quenched between the faces by the learned potential PET-MAD, with every mass set to 25 u, under restraints that keep the channel whole, its back bonds free of anions, the anions apart and the film unpolarised. Then r²SCAN relaxed it for up to about eight steps at one k-point, with the channel's inner planes held, and lined up the two sides by the potentials at their atoms. The insulator's edges are medians over 6 cells of the glass alone, which PET-MAD quenched and r²SCAN relaxed. They are from PBE0 with 1/ε∞ of exact exchange, in one snapshot of PET-MAD's zero-point and 300 K vibrations. The channel's edges are HSE06's at r²SCAN's lattice, with the valence edge raised as spin–orbit coupling raises r²SCAN's. The code is our DFT code, but for the channel's lattice and spin–orbit shift and the glass's ε∞, which are VASP's.", "check_against_measurements": {"summary": "This method failed its check, against internal photoemission from one group on 12 channels and photoemission from seven groups on silicon. Between channels, a change in the insulator's conduction edge over the channel's valence edge was 0.68 eV off (root mean square), where 0.5 was allowed and predicting no change gives 0.70. A change of insulator was 0.69 eV off for electrons, against 0.64, and 0.87 for holes, against 0.92. Without silica, both were about twice as far off as predicting no change. Against internal photoemission, the conduction edges of insulators other than silica lay 0.5 eV too low on silicon, on average, and 0.5 eV too high on germanium. Barriers for holes were 0.7 eV too high on average, and Al₂O₃'s and HfO₂'s on silicon 0.9 to 2.3 eV too high. Nine of the alloy channels weren't compared, SiGe among them. The channel's gap, which the barrier for electrons subtracts, is unchecked, as are the density, the permittivity and the bonds.", "properties": {}}, "caveats": ["The potential feels no long-range field, and it sets where the ions near the interface end up, and so the interface's dipole. Melting eight pairs again in r²SCAN moved their mean barriers by up to 0.7 eV, and the standard errors leave that out.", "A stack has a gap if r²SCAN gives it over 0.3 eV at its one k-point. The others are averaged in, and the mean is unsound if they are the majority.", "By our own rule, a cell is partly crystallised if its cations' strongest Bragg peak is over half a perfect crystal's. Glassy ones have 0.15 to 0.4 of it, and some lie between.", "The hybrid's gaps of these glasses can miss those of real films by about 2 eV either way. Silica's is 9.9 eV against a measured 8.9 (Afanas'ev and Stesmans, 2000)."], "against_photoemission": "This very pair wasn't compared. In the check's Sc₂O₃ on Si, the insulator's conduction edge over the channel's valence edge is 0.33 eV below one group's measured value, and the barrier for holes is 0.51 eV above what follows from that group's gap of the insulator. This design may miss by another amount.", "this_stack": {"electron_barrier_ev": 1.836, "hole_barrier_ev": 2.959, "r2scan_gap_at_one_k_point_ev": 1.252}, "mean_of_all_stacks": {"electron_barrier_ev": 1.682, "hole_barrier_ev": 3.112, "percent_with_a_gap": 100.0}, "partly_crystallised": false, "strongest_bragg_peak_of_the_cations": 0.448, "mean_atom_of_the_channel_faces": {"bonds_to_insulator_anions": 2.0, "bonds_to_insulator_cations": 0.0, "bonds_along_the_face": 0.0, "share_with_under_four_bonds": 0.0}, "largest_force_left_ev_angstrom": 0.447, "quench_ps": 13.8, "structure_from_learned_potential": {"lattice_angstrom": [[10.88, 0.0, 0.0], [0.0, 10.88, 0.0], [0.0, 0.0, 31.703]], "sites_fractional": [["Si", 0.0193, 0.0058, 0.4291], ["Si", 0.2212, 0.2201, 0.4359], ["Si", 0.9646, 0.4714, 0.4298], ["Si", 0.2615, 0.7595, 0.4305], ["Si", 0.4689, 0.9698, 0.4339], ["Si", 0.7646, 0.2596, 0.4256], ["Si", 0.5227, 0.5096, 0.4256], ["Si", 0.731, 0.7135, 0.4341], ["Si", 0.1214, 0.3681, 0.391], ["Si", 0.3718, 0.1223, 0.3909], ["Si", 0.1257, 0.8682, 0.3855], ["Si", 0.3767, 0.6235, 0.3874], ["Si", 0.6269, 0.3702, 0.3827], ["Si", 0.8791, 0.1181, 0.3864], ["Si", 0.6225, 0.8672, 0.3925], ["Si", 0.8709, 0.6202, 0.3864], ["Si", 0.0002, 0.2485, 0.3437], ["Si", 0.2502, 0.9996, 0.3441], ["Si", 0.9971, 0.7468, 0.3438], ["Si", 0.2472, 0.4962, 0.346], ["Si", 0.4947, 0.2449, 0.3443], ["Si", 0.7464, 0.9943, 0.3459], ["Si", 0.5001, 0.7501, 0.3443], ["Si", 0.7494, 0.4989, 0.3416], ["Si", 0.125, 0.125, 0.3003], ["Si", 0.375, 0.375, 0.3003], ["Si", 0.125, 0.625, 0.3003], ["Si", 0.375, 0.875, 0.3003], ["Si", 0.625, 0.125, 0.3003], ["Si", 0.875, 0.375, 0.3003], ["Si", 0.625, 0.625, 0.3003], ["Si", 0.875, 0.875, 0.3003], ["Si", 0.0, 0.0, 0.2574], ["Si", 0.25, 0.25, 0.2574], ["Si", 0.0, 0.5, 0.2574], ["Si", 0.25, 0.75, 0.2574], ["Si", 0.5, 0.0, 0.2574], ["Si", 0.75, 0.25, 0.2574], ["Si", 0.5, 0.5, 0.2574], ["Si", 0.75, 0.75, 0.2574], ["Si", 0.125, 0.375, 0.2145], ["Si", 0.375, 0.125, 0.2145], ["Si", 0.125, 0.875, 0.2145], ["Si", 0.375, 0.625, 0.2145], ["Si", 0.625, 0.375, 0.2145], ["Si", 0.875, 0.125, 0.2145], ["Si", 0.625, 0.875, 0.2145], ["Si", 0.875, 0.625, 0.2145], ["Si", 0.0, 0.25, 0.1716], ["Si", 0.25, 0.0, 0.1716], ["Si", 0.0, 0.75, 0.1716], ["Si", 0.25, 0.5, 0.1716], ["Si", 0.5, 0.25, 0.1716], ["Si", 0.75, 0.0, 0.1716], ["Si", 0.5, 0.75, 0.1716], ["Si", 0.75, 0.5, 0.1716], ["Si", 0.125, 0.125, 0.1287], ["Si", 0.375, 0.375, 0.1287], ["Si", 0.125, 0.625, 0.1287], ["Si", 0.375, 0.875, 0.1287], ["Si", 0.625, 0.125, 0.1287], ["Si", 0.875, 0.375, 0.1287], ["Si", 0.625, 0.625, 0.1287], ["Si", 0.875, 0.875, 0.1287], ["Si", 0.0008, 0.998, 0.0847], ["Si", 0.2522, 0.2537, 0.0844], ["Si", 0.0023, 0.4967, 0.0833], ["Si", 0.2484, 0.7532, 0.085], ["Si", 0.4983, 0.0025, 0.0859], ["Si", 0.7539, 0.254, 0.0848], ["Si", 0.5009, 0.4992, 0.0847], ["Si", 0.7539, 0.7516, 0.0845], ["Si", 0.1335, 0.3768, 0.0377], ["Si", 0.3824, 0.1331, 0.0416], ["Si", 0.1265, 0.877, 0.0397], ["Si", 0.3764, 0.6295, 0.0429], ["Si", 0.6325, 0.381, 0.0404], ["Si", 0.8861, 0.1333, 0.0419], ["Si", 0.6275, 0.8837, 0.0434], ["Si", 0.8855, 0.6307, 0.0402], ["Si", 0.0385, 0.2242, 0.9941], ["Si", 0.2469, 0.0176, 0.0003], ["Si", 0.029, 0.7299, 0.9935], ["Si", 0.2454, 0.524, 0.9958], ["Si", 0.5266, 0.2382, 0.9964], ["Si", 0.7371, 0.0285, 0.0027], ["Si", 0.5164, 0.7435, 0.002], ["Si", 0.7374, 0.5344, 0.9979], ["O", 0.149, 0.1227, 0.9797], ["O", 0.9952, 0.2614, 0.947], ["O", 0.8557, 0.7187, 0.7176], ["Sr", 0.8725, 0.8646, 0.7823], ["O", 0.1714, 0.6501, 0.6409], ["O", 0.3671, 0.7568, 0.6877], ["O", 0.2804, 0.2729, 0.8846], ["Sc", 0.7852, 0.6054, 0.6268], ["O", 0.7065, 0.1304, 0.7127], ["Sc", 0.1273, 0.9142, 0.855], ["O", 0.7483, 0.7599, 0.9017], ["Sc", 0.4678, 0.9318, 0.799], ["Sc", 0.6464, 0.0911, 0.5104], ["O", 0.4624, 0.9389, 0.7332], ["O", 0.0653, 0.2334, 0.5766], ["O", 0.966, 0.9373, 0.4702], ["Sc", 0.8088, 0.242, 0.7541], ["O", 0.9876, 0.5269, 0.4768], ["O", 0.8054, 0.978, 0.9621], ["Sc", 0.9127, 0.1185, 0.8462], ["O", 0.2043, 0.713, 0.4751], ["Sc", 0.1768, 0.1351, 0.6212], ["Sc", 0.7637, 0.586, 0.5277], ["O", 0.0306, 0.949, 0.56], ["O", 0.6414, 0.8498, 0.8002], ["O", 0.7716, 0.9861, 0.543], ["Sc", 0.285, 0.8693, 0.7418], ["O", 0.9679, 0.7996, 0.8579], ["Sc", 0.6713, 0.8748, 0.5969], ["Sc", 0.4245, 0.6399, 0.8355], ["O", 0.19, 0.0557, 0.7233], ["O", 0.5041, 0.0066, 0.8614], ["O", 0.7705, 0.011, 0.8719], ["O", 0.2553, 0.2683, 0.4829], ["O", 0.0722, 0.2147, 0.8463], ["O", 0.0025, 0.7159, 0.5455], ["Sc", 0.6086, 0.6542, 0.921], ["Sc", 0.8864, 0.9015, 0.9131], ["Sc", 0.6696, 0.4393, 0.8381], ["Sc", 0.6818, 0.3511, 0.5916], ["Sc", 0.1035, 0.6054, 0.5136], ["O", 0.8692, 0.2985, 0.6955], ["O", 0.5587, 0.509, 0.8886], ["O", 0.2768, 0.7483, 0.5757], ["O", 0.3513, 0.4191, 0.5549], ["Sc", 0.5096, 0.4071, 0.6686], ["O", 0.4598, 0.2684, 0.7148], ["Sc", 0.9004, 0.6402, 0.8812], ["Sc", 0.9164, 0.0808, 0.5839], ["O", 0.7712, 0.5077, 0.949], ["Sc", 0.283, 0.2098, 0.7056], ["O", 0.5143, 0.1165, 0.7882], ["O", 0.1231, 0.8051, 0.7198], ["O", 0.789, 0.7362, 0.4813], ["O", 0.7071, 0.1992, 0.4675], ["O", 0.2903, 0.2604, 0.7832], ["Sc", 0.4889, 0.3698, 0.5186], ["Sc", 0.212, 0.302, 0.5429], ["Sc", 0.1401, 0.1673, 0.9051], ["O", 0.6815, 0.7609, 0.6475], ["O", 0.1217, 0.4759, 0.5631], ["O", 0.1284, 0.5292, 0.7203], ["O", 0.8319, 0.2463, 0.6046], ["Sr", 0.5591, 0.6962, 0.7387], ["O", 0.3537, 0.8741, 0.4465], ["Sc", 0.0691, 0.9559, 0.6863], ["O", 0.0274, 0.0024, 0.808], ["Sc", 0.4748, 0.3634, 0.7736], ["O", 0.6291, 0.4647, 0.5387], ["O", 0.8619, 0.366, 0.4406], ["O", 0.7478, 0.7201, 0.5684], ["Sc", 0.6504, 0.8744, 0.8619], ["O", 0.7669, 0.2745, 0.8617], ["Sc", 0.4139, 0.3884, 0.9013], ["O", 0.6637, 0.3289, 0.7807], ["O", 0.259, 0.0335, 0.8831], ["Sc", 0.0902, 0.7958, 0.5989], ["Sc", 0.032, 0.3731, 0.7054], ["Sc", 0.3515, 0.8382, 0.6306], ["O", 0.5076, 0.0105, 0.4815], ["O", 0.628, 0.6052, 0.4458], ["O", 0.1411, 0.6294, 0.9798], ["O", 0.9647, 0.7997, 0.646], ["O", 0.5016, 0.2879, 0.8478], ["O", 0.4934, 0.9422, 0.6015], ["Sc", 0.8149, 0.854, 0.678], ["Sc", 0.2922, 0.5855, 0.6918], ["O", 0.3194, 0.9523, 0.9631], ["Sc", 0.0217, 0.6618, 0.6903], ["O", 0.8016, 0.5571, 0.8396], ["O", 0.3068, 0.5268, 0.8631], ["O", 0.9033, 0.9885, 0.7096], ["O", 0.7776, 0.9932, 0.6279], ["Sc", 0.3771, 0.8944, 0.907], ["O", 0.5664, 0.2117, 0.5483], ["O", 0.2446, 0.7821, 0.8847], ["O", 0.3677, 0.4939, 0.642], ["O", 0.6232, 0.6356, 0.99], ["O", 0.977, 0.7669, 0.9479], ["O", 0.9464, 0.5129, 0.6524], ["O", 0.1283, 0.1012, 0.447], ["O", 0.4433, 0.5041, 0.7214], ["O", 0.1954, 0.9311, 0.6319], ["O", 0.0052, 0.0835, 0.6405], ["Sc", 0.2717, 0.5585, 0.5943], ["O", 0.6581, 0.4836, 0.6386], ["O", 0.7975, 0.1093, 0.7962], ["O", 0.4967, 0.2969, 0.9511], ["O", 0.839, 0.486, 0.5757], ["O", 0.2946, 0.1439, 0.5684], ["O", 0.505, 0.7602, 0.875], ["O", 0.4825, 0.7736, 0.9533], ["O", 0.154, 0.285, 0.6683], ["Sc", 0.1343, 0.1327, 0.7835], ["Sr", 0.7714, 0.2857, 0.9355], ["Sc", 0.8333, 0.1399, 0.6675], ["Sc", 0.6462, 0.157, 0.8337], ["Sc", 0.1998, 0.6125, 0.9072], ["Sc", 0.897, 0.8567, 0.5203], ["O", 0.4588, 0.4339, 0.4626], ["O", 0.0194, 0.2763, 0.7608], ["Sc", 0.9744, 0.3916, 0.6018], ["Sc", 0.4585, 0.1338, 0.602], ["O", 0.3784, 0.7573, 0.7855], ["O", 0.3015, 0.4912, 0.9494], ["Sr", 0.2478, 0.9463, 0.5189], ["O", 0.0544, 0.5433, 0.8835], ["O", 0.5276, 0.5275, 0.8013], ["O", 0.0166, 0.0227, 0.8948], ["O", 0.6385, 0.1362, 0.9861], ["Sc", 0.3634, 0.154, 0.8414], ["O", 0.2807, 0.991, 0.8012], ["Sc", 0.5391, 0.1031, 0.7267], ["O", 0.3445, 0.1282, 0.6531], ["O", 0.557, 0.2654, 0.6294], ["Sr", 0.1333, 0.4145, 0.8254]]}, "structure_after_r2scan": {"lattice_angstrom": [[10.88, 0.0, 0.0], [0.0, 10.88, 0.0], [0.0, 0.0, 31.703]], "sites_fractional": [["Si", 0.0179, 0.0079, 0.4288], ["Si", 0.2217, 0.2209, 0.4366], ["Si", 0.9778, 0.4645, 0.4288], ["Si", 0.2633, 0.7609, 0.4279], ["Si", 0.4681, 0.9694, 0.4312], ["Si", 0.7676, 0.2646, 0.4267], ["Si", 0.5202, 0.5063, 0.424], ["Si", 0.7246, 0.7096, 0.433], ["Si", 0.1248, 0.3621, 0.3885], ["Si", 0.3718, 0.1239, 0.3909], ["Si", 0.1247, 0.8707, 0.3848], ["Si", 0.3764, 0.6224, 0.3863], ["Si", 0.63, 0.3704, 0.3827], ["Si", 0.8758, 0.1188, 0.3872], ["Si", 0.6204, 0.8642, 0.3913], ["Si", 0.8749, 0.6185, 0.3888], ["Si", 0.9985, 0.2455, 0.3431], ["Si", 0.2505, 0.0013, 0.3437], ["Si", 0.996, 0.7465, 0.3439], ["Si", 0.2475, 0.4951, 0.3449], ["Si", 0.4957, 0.2458, 0.3441], ["Si", 0.746, 0.9934, 0.3457], ["Si", 0.499, 0.7488, 0.3432], ["Si", 0.7523, 0.5004, 0.3421], ["Si", 0.125, 0.125, 0.3003], ["Si", 0.375, 0.375, 0.3003], ["Si", 0.125, 0.625, 0.3003], ["Si", 0.375, 0.875, 0.3003], ["Si", 0.625, 0.125, 0.3003], ["Si", 0.875, 0.375, 0.3003], ["Si", 0.625, 0.625, 0.3003], ["Si", 0.875, 0.875, 0.3003], ["Si", 0.0, 0.0, 0.2574], ["Si", 0.25, 0.25, 0.2574], ["Si", 0.0, 0.5, 0.2574], ["Si", 0.25, 0.75, 0.2574], ["Si", 0.5, 0.0, 0.2574], ["Si", 0.75, 0.25, 0.2574], ["Si", 0.5, 0.5, 0.2574], ["Si", 0.75, 0.75, 0.2574], ["Si", 0.125, 0.375, 0.2145], ["Si", 0.375, 0.125, 0.2145], ["Si", 0.125, 0.875, 0.2145], ["Si", 0.375, 0.625, 0.2145], ["Si", 0.625, 0.375, 0.2145], ["Si", 0.875, 0.125, 0.2145], ["Si", 0.625, 0.875, 0.2145], ["Si", 0.875, 0.625, 0.2145], ["Si", 0.0, 0.25, 0.1716], ["Si", 0.25, 0.0, 0.1716], ["Si", 0.0, 0.75, 0.1716], ["Si", 0.25, 0.5, 0.1716], ["Si", 0.5, 0.25, 0.1716], ["Si", 0.75, 0.0, 0.1716], ["Si", 0.5, 0.75, 0.1716], ["Si", 0.75, 0.5, 0.1716], ["Si", 0.125, 0.125, 0.1287], ["Si", 0.375, 0.375, 0.1287], ["Si", 0.125, 0.625, 0.1287], ["Si", 0.375, 0.875, 0.1287], ["Si", 0.625, 0.125, 0.1287], ["Si", 0.875, 0.375, 0.1287], ["Si", 0.625, 0.625, 0.1287], ["Si", 0.875, 0.875, 0.1287], ["Si", 0.9999, 0.9974, 0.0854], ["Si", 0.2497, 0.2546, 0.085], ["Si", 0.0004, 0.4972, 0.0841], ["Si", 0.2468, 0.7534, 0.0854], ["Si", 0.4967, 0.0022, 0.0865], ["Si", 0.7522, 0.2546, 0.0849], ["Si", 0.5008, 0.5, 0.0848], ["Si", 0.7505, 0.7532, 0.085], ["Si", 0.1271, 0.375, 0.0383], ["Si", 0.3771, 0.1309, 0.0433], ["Si", 0.122, 0.875, 0.0402], ["Si", 0.3729, 0.6283, 0.0435], ["Si", 0.6311, 0.3821, 0.0401], ["Si", 0.8802, 0.1277, 0.0432], ["Si", 0.6212, 0.8809, 0.0432], ["Si", 0.881, 0.631, 0.0418], ["Si", 0.0277, 0.2203, 0.9967], ["Si", 0.2415, 0.0161, 0.002], ["Si", 0.0206, 0.7288, 0.995], ["Si", 0.2384, 0.5241, 0.998], ["Si", 0.5203, 0.2357, 0.9996], ["Si", 0.7303, 0.0259, 0.0035], ["Si", 0.51, 0.7404, 0.0014], ["Si", 0.7367, 0.5388, 0.9977], ["O", 0.1394, 0.1194, 0.9821], ["O", 0.9786, 0.2535, 0.9498], ["O", 0.8048, 0.728, 0.7139], ["Sr", 0.846, 0.8716, 0.7784], ["O", 0.1194, 0.6563, 0.6398], ["O", 0.3286, 0.7822, 0.6834], ["O", 0.2606, 0.2629, 0.8921], ["Sc", 0.7223, 0.6225, 0.621], ["O", 0.6908, 0.1609, 0.7109], ["Sc", 0.1041, 0.9029, 0.8575], ["O", 0.7285, 0.7507, 0.9002], ["Sc", 0.4341, 0.934, 0.797], ["Sc", 0.6262, 0.1119, 0.5099], ["O", 0.4154, 0.9831, 0.7301], ["O", 0.0143, 0.2397, 0.5734], ["O", 0.9709, 0.9372, 0.4713], ["Sc", 0.7984, 0.244, 0.7556], ["O", 0.0353, 0.4955, 0.4749], ["O", 0.7883, 0.9748, 0.9611], ["Sc", 0.8939, 0.108, 0.8478], ["O", 0.2019, 0.7165, 0.4724], ["Sc", 0.1396, 0.1468, 0.6195], ["Sc", 0.6842, 0.5978, 0.5236], ["O", 0.9914, 0.958, 0.5611], ["O", 0.6096, 0.8539, 0.7952], ["O", 0.7452, 0.9976, 0.5411], ["Sc", 0.2493, 0.8686, 0.7379], ["O", 0.9539, 0.7852, 0.8616], ["Sc", 0.6379, 0.8961, 0.5916], ["Sc", 0.3933, 0.6359, 0.8308], ["O", 0.1578, 0.0418, 0.7258], ["O", 0.4789, 0.9841, 0.8624], ["O", 0.7467, 0.9939, 0.8681], ["O", 0.2506, 0.2734, 0.4842], ["O", 0.0531, 0.201, 0.8506], ["O", 0.0079, 0.7338, 0.5378], ["Sc", 0.592, 0.6426, 0.92], ["Sc", 0.8628, 0.8889, 0.9133], ["Sc", 0.6521, 0.425, 0.8415], ["Sc", 0.6227, 0.3665, 0.5889], ["Sc", 0.1148, 0.6023, 0.5134], ["O", 0.8745, 0.3087, 0.696], ["O", 0.5612, 0.4795, 0.8962], ["O", 0.2444, 0.7642, 0.5788], ["O", 0.2735, 0.4756, 0.5389], ["Sc", 0.4585, 0.4177, 0.6701], ["O", 0.4288, 0.266, 0.7203], ["Sc", 0.8843, 0.6251, 0.8874], ["Sc", 0.8803, 0.092, 0.5818], ["O", 0.779, 0.5163, 0.9491], ["Sc", 0.2891, 0.1509, 0.7006], ["O", 0.4893, 0.1183, 0.7945], ["O", 0.0879, 0.7987, 0.7179], ["O", 0.7741, 0.7385, 0.4808], ["O", 0.7127, 0.2106, 0.4701], ["O", 0.2708, 0.2519, 0.798], ["Sc", 0.4184, 0.3797, 0.5154], ["Sc", 0.1497, 0.324, 0.5394], ["Sc", 0.117, 0.1546, 0.9099], ["O", 0.6356, 0.7824, 0.6442], ["O", 0.067, 0.4837, 0.569], ["O", 0.0871, 0.5258, 0.7138], ["O", 0.781, 0.2639, 0.6048], ["Sr", 0.5351, 0.708, 0.7269], ["O", 0.3552, 0.8734, 0.4449], ["Sc", 0.0307, 0.9568, 0.6846], ["O", 0.0058, 0.9934, 0.8099], ["Sc", 0.4464, 0.3325, 0.7874], ["O", 0.5479, 0.487, 0.5413], ["O", 0.8669, 0.3694, 0.4413], ["O", 0.7033, 0.7347, 0.5645], ["Sc", 0.626, 0.8566, 0.8579], ["O", 0.7515, 0.2576, 0.8643], ["Sc", 0.3992, 0.3804, 0.9057], ["O", 0.6435, 0.3111, 0.7846], ["O", 0.2358, 0.0214, 0.8877], ["Sc", 0.0591, 0.8026, 0.5989], ["Sc", 0.0416, 0.3476, 0.7115], ["Sc", 0.3231, 0.8818, 0.6284], ["O", 0.5132, 0.0167, 0.477], ["O", 0.6221, 0.6001, 0.4491], ["O", 0.1347, 0.6301, 0.9814], ["O", 0.9305, 0.8173, 0.6463], ["O", 0.4838, 0.2755, 0.853], ["O", 0.4656, 0.961, 0.5899], ["Sc", 0.7771, 0.87, 0.6745], ["Sc", 0.2478, 0.6047, 0.6894], ["O", 0.3133, 0.9505, 0.9646], ["Sc", 0.9699, 0.6596, 0.6858], ["O", 0.7893, 0.5355, 0.8453], ["O", 0.294, 0.5197, 0.8655], ["O", 0.8683, 0.9931, 0.7095], ["O", 0.7432, 0.0103, 0.6264], ["Sc", 0.361, 0.885, 0.9084], ["O", 0.5268, 0.2331, 0.5451], ["O", 0.2319, 0.7727, 0.8835], ["O", 0.3148, 0.497, 0.6408], ["O", 0.6181, 0.6342, 0.9891], ["O", 0.9612, 0.7616, 0.9499], ["O", 0.8806, 0.5473, 0.6412], ["O", 0.1256, 0.1038, 0.4479], ["O", 0.404, 0.5352, 0.7155], ["O", 0.1486, 0.9425, 0.6301], ["O", 0.9697, 0.1001, 0.6403], ["Sc", 0.2261, 0.5732, 0.5954], ["O", 0.6014, 0.4966, 0.6376], ["O", 0.7786, 0.104, 0.7951], ["O", 0.4829, 0.2883, 0.9541], ["O", 0.7721, 0.4944, 0.5674], ["O", 0.2598, 0.2096, 0.5728], ["O", 0.4903, 0.7325, 0.8721], ["O", 0.4703, 0.7665, 0.9525], ["O", 0.1615, 0.2555, 0.6728], ["Sc", 0.1195, 0.1235, 0.7881], ["Sr", 0.7537, 0.2943, 0.9375], ["Sc", 0.8043, 0.1661, 0.6632], ["Sc", 0.6332, 0.1418, 0.8368], ["Sc", 0.1896, 0.6076, 0.9098], ["Sc", 0.8765, 0.8596, 0.5187], ["O", 0.4502, 0.4256, 0.4584], ["O", 0.0033, 0.2679, 0.7667], ["Sc", 0.9123, 0.4141, 0.5973], ["Sc", 0.4237, 0.1492, 0.5951], ["O", 0.3546, 0.7626, 0.7802], ["O", 0.2958, 0.4915, 0.9517], ["Sr", 0.1837, 0.9152, 0.5112], ["O", 0.0421, 0.5347, 0.8895], ["O", 0.4957, 0.5043, 0.806], ["O", 0.9918, 0.0126, 0.8964], ["O", 0.6338, 0.1369, 0.9884], ["Sc", 0.3396, 0.1426, 0.8495], ["O", 0.2549, 0.9897, 0.8057], ["Sc", 0.5364, 0.1218, 0.7352], ["O", 0.3229, 0.0798, 0.6451], ["O", 0.5025, 0.2778, 0.6284], ["Sr", 0.1156, 0.3999, 0.8341]]}, "definitions": "The barrier for holes is the channel's valence edge less the insulator's, and that for electrons is the insulator's conduction edge less the channel's. By our own rule, the glass's valence edge passes over one filled level for every 20 anions, which in oxides usually puts it 0.2 to 0.7 eV under the highest, and with nitrogen can put it further. Its conduction edge passes over up to as many empty levels that are spread over fewer than ten atoms.", "run_times": ["r²SCAN and HSE06 on the channel's crystal in our DFT code (8 atoms): 26 s on 16 vCPUs (Intel Xeon).", "melt, quench and vibrations of the glass with PET-MAD, 6 runs (103 atoms): 1,212 to 1,484 s each on 4 vCPUs (Intel Xeon).", "r²SCAN relaxation of the glass in our DFT code, 6 runs (103 atoms): 167 to 566 s each on 16 vCPUs (AMD EPYC, Intel Xeon).", "levels of the glass in our DFT code, once with HSE06 and twice with dielectric-dependent PBE0, 6 runs (103 atoms): 235 to 528 s each on 16 vCPUs (AMD EPYC, Intel Xeon).", "melt and quench of the insulator on the channel with PET-MAD, 10 runs (224 atoms): 611 to 2,261 s each on 16 vCPUs (AMD EPYC, Intel Xeon).", "r²SCAN relaxation of the stack in our DFT code, 10 runs (224 atoms): 129 to 383 s each on 16 vCPUs (AMD EPYC, Intel Xeon)."]}